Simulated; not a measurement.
{"film": "amorphous InGaZnO₄ of low density (5.53 g/cm³)", "defect": "an oxygen vacancy", "method": "Plane-wave PAW DFT in VASP 6.6.1, with the potentials In_d, Ga_d_GW, Zn, O and H, at 450 eV, in a periodic amorphous cell of about 72 metal atoms, made self-consistent at the one k-point (¼, ¼, ¼). Each run begins with a rough one in PBEsol, which in a charged cell gives a BRMIX warning, as it starts from neutral atoms. Every run is a single point at a structure that r²SCAN relaxed in our DFT code, in a cell that a learned potential had quenched. A defect's structure is a minimum from a search about one site. It needn't be the lowest there, nor its charge the stable one. The cell has one defect for about 100 O, and a uniform background cancels any charge. Its O are matched to the perfect film's by the least movement, which also names any vacant site, and a distance from the defect is from the nearest of that site and its H. The O K edge is the absorption of X-rays by one O's 1s electron, in the dipole approximation, as the mean of three polarisations. The cell is made self-consistent, without spin, with a whole 1s electron or half of one taken from that O and from the cell, in the meta-GGA r²SCAN or LAK. With that density held, the empty levels are found at four special k-points. A line's energy is its level, plus the cost in total energy of the whole hole in the same functional, plus one constant for each method, which puts crystalline ZnO's highest peak at 537.6 eV, the median of seven published spectra, which span 1.1 eV. Lines are Gaussians, 1 eV wide at half height, and there are no vibrations or excitations of a second electron. Everything is for 528 to 548 eV. The edge is where the cross-section first reaches 0.25 Mb, the mean energy is weighted by it, and a peak is a maximum that stands out by 3% of the highest. An initial-state shift is the depth of r²SCAN's 1s level with no hole, less the mean in the perfect cell. For that, the levels of the half of the atoms that lie furthest from the defect are aligned with the perfect cell's. The O is the hydroxyl's, or at a vacancy the one within 4 Å whose level the vacancy changes most, up or down. It's compared with the O at the same site of the perfect film. A film's spectrum would be the mean over all its O. In, Ga and Zn count as bonded to O within 2.65, 2.35 and 2.5 Å, and to H within 2.45, 2.2 and 2.25, and H to O within 1.3.", "film's_making": "The film is modelled by 8 cubic, periodic and stoichiometric cells of 168 atoms, with no surface and no hydrogen of their own. A learned potential cooled each from a melt, at 10 K/ps from 1,900 to 700 K, in a swollen box that it then released, which left it less dense, with wider voids. r²SCAN relaxed the cells to zero pressure, though a cube keeps a shear stress of about 1 GPa, and aged them: it put a vacancy (neutral, and +2) or a proton at each O, or a hydride beside each metal atom, relaxed, undid that and relaxed again, and kept any form that was over 0.04 eV lower with no O–O or metal–metal bond. A wider search can still find lower ones. A sputtered or ALD film isn't made so, and its structure may differ.", "known_errors": "At three sites in r²SCAN with a whole hole, a 3×3×3 mesh in place of the four k-points changed the cross-section by 1% on average, and moved the edge and peaks by at most 0.1 eV, though a faint peak can come or go. No larger cell was tried, and no second code has repeated a spectrum.", "lab_check": "Six measured peaks of crystalline β-Ga₂O₃, In₂O₃ and Mg(OH)₂ were compared with our nearest ones. On the scale that we had fixed beforehand, from the highest peaks of ZnO and MgO, r²SCAN's with a whole hole were 1.0 eV off on average, or 30% of the peaks' spacing, which misses our bar of 15%. That matched different peaks of MgO, so after seeing the spectra we set the scale here on ZnO alone. On it the miss is 0.5 eV (15%) with a whole hole in either functional, which is no fresh test. Half a hole does as well on the oxides, but gives no separate first peak in the hydroxide. The heights weren't checked, and we found no measured spectrum of a film like these or of a defect.", "series": "O K edges: oxygen vacancies in amorphous InGaZnO₄ of low density (5.53 g/cm³)", "cell": {"name": "cell 7, site 120", "atoms_with_no_defect": "In24 Ga24 Zn24 O96", "side_Å": 13.14, "film's_density_g/cm³": 5.53}, "charge": "0", "metals_about_the_vacant_site_in_the_perfect_film": "In2Ga2", "atoms_within_4_Å_of_the_defect_or_described_below,_by_their_numbers_in_this_cell,_xyz_in_Å": "the vacant site: 0.00 0.00 0.00; Ga 43: -0.34 -1.30 1.04; In 15: -1.48 0.13 -1.03; O 95: 2.04 0.76 -0.98; In 17: 1.05 2.14 0.17; O 90: 1.04 -2.15 0.11; Ga 37: 1.92 -1.09 -1.14; O 150: -1.34 2.29 -0.02; O 126: -0.25 -1.10 2.89; O 140: 0.46 2.22 2.13; O 149: -1.62 -2.10 -1.90; In 2: -1.62 1.92 2.09; O 161: -1.62 -2.73 0.83; O 144: -2.75 0.20 2.14; O 116: -1.63 0.79 -3.00; O 107: -3.49 -0.47 -0.55; O 78: 1.48 -1.65 -2.81; Zn 52: -0.31 -2.15 -3.31", "O": "atom 116", "is": "the most changed O within 4 Å", "neighbours_(and_how_many_O_each_metal_has)": "Ga at 1.94 Å (5 O), In at 2.08 Å (4 O), In at 2.19 Å (6 O)", "from_the_defect_Å": 3.5, "in_the_perfect_film": "Ga at 1.98 Å (5 O), In at 2.08 Å (5 O), In at 2.24 Å (6 O), Zn at 2.30 Å (5 O)", "moved_from_there_Å": 0.27, "initial-state_shift_in_r²SCAN_eV": -0.28, "of_which_the_change_from_the_perfect_film_eV": -0.61, "absorption_in_the_perfect_film": {"cross-section_in_Mb_at_every_0.5_eV_from_528_eV": {"r²SCAN, whole hole": "0.00 0.00 0.00 0.00 0.00 0.02 0.09 0.21 0.30 0.40 0.65 0.96 1.19 1.30 1.15 0.86 0.76 0.76 0.68 0.60 0.58 0.58 0.56 0.52 0.48 0.47 0.46 0.43 0.39 0.34 0.30 0.27 0.24 0.23 0.24 0.27 0.29 0.34 0.41 0.46 0.48", "r²SCAN, half a hole": "0.00 0.00 0.00 0.00 0.01 0.04 0.11 0.22 0.31 0.44 0.63 0.86 1.11 1.27 1.23 1.07 1.06 1.03 0.87 0.79 0.78 0.78 0.73 0.68 0.63 0.60 0.57 0.55 0.51 0.43 0.36 0.30 0.27 0.28 0.29 0.30 0.34 0.39 0.45 0.48 0.49", "LAK, whole hole": "0.00 0.00 0.00 0.00 0.00 0.03 0.12 0.22 0.30 0.40 0.68 1.00 1.21 1.27 1.09 0.83 0.75 0.73 0.62 0.53 0.53 0.55 0.53 0.49 0.46 0.44 0.44 0.43 0.40 0.35 0.31 0.27 0.24 0.23 0.24 0.27 0.30 0.35 0.41 0.45 0.45"}, "peaks_in_eV_(and_Mb)": {"r²SCAN, whole hole": "534.5 (1.30)", "r²SCAN, half a hole": "534.6 (1.28)", "LAK, whole hole": "534.4 (1.28)"}, "edge_eV": {"r²SCAN, whole hole": 531.7, "r²SCAN, half a hole": 531.65, "LAK, whole hole": 531.65}, "mean_energy_eV": {"r²SCAN, whole hole": 538.17, "r²SCAN, half a hole": 538.33, "LAK, whole hole": 538.14}}, "absorption_with_the_defect": {"cross-section_in_Mb_at_every_0.5_eV_from_528_eV": {"r²SCAN, whole hole": "0.00 0.00 0.00 0.00 0.00 0.02 0.10 0.26 0.42 0.60 0.82 1.00 1.05 1.01 0.86 0.70 0.68 0.64 0.59 0.58 0.53 0.54 0.61 0.62 0.60 0.55 0.48 0.43 0.39 0.34 0.29 0.25 0.24 0.26 0.32 0.40 0.47 0.47 0.42 0.40 0.43", "r²SCAN, half a hole": "0.00 0.00 0.00 0.00 0.02 0.05 0.17 0.36 0.48 0.57 0.73 0.87 1.01 1.14 1.07 0.97 0.86 0.75 0.73 0.66 0.64 0.72 0.78 0.77 0.75 0.70 0.65 0.58 0.50 0.41 0.33 0.29 0.29 0.32 0.38 0.47 0.52 0.48 0.45 0.47 0.49", "LAK, whole hole": "0.00 0.00 0.00 0.00 0.00 0.03 0.12 0.28 0.42 0.61 0.86 1.02 1.04 0.99 0.82 0.66 0.66 0.60 0.54 0.53 0.49 0.51 0.59 0.60 0.56 0.53 0.48 0.44 0.39 0.34 0.29 0.25 0.24 0.27 0.33 0.41 0.49 0.47 0.40 0.39 0.41"}, "peaks_in_eV_(and_Mb)": {"r²SCAN, whole hole": "534.0 (1.05), 539.3 (0.63), 546.2 (0.48)", "r²SCAN, half a hole": "534.5 (1.14), 539.0 (0.78), 545.9 (0.52)", "LAK, whole hole": "533.8 (1.05), 539.3 (0.61), 546.1 (0.49)"}, "edge_eV": {"r²SCAN, whole hole": 531.47, "r²SCAN, half a hole": 531.21, "LAK, whole hole": 531.4}, "mean_energy_eV": {"r²SCAN, whole hole": 538.39, "r²SCAN, half a hole": 538.51, "LAK, whole hole": 538.37}}, "change_from_the_perfect_film_eV": {"edge": {"r²SCAN, whole hole": -0.23, "r²SCAN, half a hole": -0.44, "LAK, whole hole": -0.25}, "mean energy": {"r²SCAN, whole hole": 0.22, "r²SCAN, half a hole": 0.17, "LAK, whole hole": 0.23}}, "run_times": ["r²SCAN ground state, with core levels and field gradients, in VASP, 2 runs (167 to 168 atoms): 669 to 681 s each on 16 vCPUs (Intel Xeon).", "r²SCAN single point with a core hole, and its absorption at that density, in VASP, 2 runs (167 to 168 atoms): 2,114 to 2,471 s each on 16 vCPUs (AMD EPYC, Intel Xeon).", "r²SCAN single point with half a core hole, and its absorption at that density, in VASP, 2 runs (167 to 168 atoms): 2,455 to 2,573 s each on 16 vCPUs (AMD EPYC).", "LAK single point with a core hole, and its absorption at that density, in VASP, 2 runs (167 to 168 atoms): 3,043 to 3,411 s each on 16 vCPUs (AMD EPYC).", "LAK ground state, with core levels and field gradients, in VASP, 2 runs (167 to 168 atoms): 753 to 790 s each on 16 vCPUs (AMD EPYC, Intel Xeon)."]}